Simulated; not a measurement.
{"formula": "LaGdO2Cl2", "space_group": "P4mm", "property": "Mössbauer parameters", "of": {"nucleus": "155Gd"}, "method": {"name": "r²SCAN", "program": "dft", "known_error": "In our tests its isomer shifts missed 17 measured ones by 0.02 mm/s on average, of a range of 0.7."}, "notes": ["The parameters are for atoms at rest. Velocities are for the γ ray of 86.5 keV. The coupling is eQVzz, for the ground level's tabulated quadrupole moment Q of +1270 mb (Stone, IAEA, INDC(NDS)-0833, 2021).", "The isomer shift is against a source in SmPd₃, from the density at the nucleus by a straight line that is fitted to the measured shifts of 17 sites. Thirteen of those sites are in closely related silicides, and none is in an oxide. In our tests on three metals, Vzz was 0.4 to 1.6 times the measured one.", "Spin–orbit coupling is left out, which can move the gradients at and beside Gd. In our tests it moved some heavy elements' by next to nothing, and Bi's in Bi₂Se₃ by over half.", "The gradients are those of the magnetic state, whose order, uneven filling of the orbitals or slight distortion can give a site a gradient or an asymmetry that the structure's symmetry forbids.", "The remaining notes are on the crystal's structure and ground state.", "The gap in r²SCAN is typically 20 to 30% too narrow, by our tests.", "r²SCAN can choose the wrong magnetic order, or give one to a crystal that really has none."], "structure": {"cell": {"a": 4.029, "c": 6.857}, "sites": [["La", "1a", 0, 0, 0], ["Gd", "1b", 0.5, 0.5, 0.3443], ["O", "2c", 0.5, 0, 0.1828], ["Cl", "1a", 0, 0, 0.541], ["Cl", "1b", 0.5, 0.5, 0.8013]], "relaxed_in": "r²SCAN", "starting_structure": "a calculated one from the Materials Project"}, "values": {"sites": {"Gd": {"isomer_shift_mm_per_s": 0.57, "quadrupole_coupling_mm_per_s": 6.37, "Vzz_1e21_V_per_m2": 14.5, "asymmetry": 0, "Vzz_axis": "along c"}}}, "ground_state": {"method": "r²SCAN", "program": "dft", "energy_above_hull_meV_per_atom": 13, "magnetic_order": "antiferromagnetic"}, "notes_on_the_results": {"notes": ["No hyperfine field is given, since in our tests at Eu and Gd its contact part was 3 to 8 times the whole measured field."]}, "run_times": {"this_property": ["r²SCAN single point with electric field gradients (12 atoms, 192 k-points, spin-polarised): 1.9 min on 4 vCPUs (Intel Xeon)."]}}